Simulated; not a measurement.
{"formula": "Sc6PdC4", "space_group": "Cmcm", "property": "plasma frequency and Fermi velocity", "method": {"name": "r²SCAN", "program": "The DFT code and BoltzTraP2 26.3.1", "known_error": "In our tests on 28 metals, its plasma frequencies missed the measured ones by 13% in the median and were mostly too high, most of all in the magnets Fe and FeSn, at 1.7 and 2.6 times the measured."}, "notes": ["BoltzTraP2 interpolated the bands from 840 irreducible k-points. The sums over the Fermi surface are at 300 K, without spin–orbit coupling. The plasma frequency is Drude's, unscreened. All electrons are taken to have one mean free path λ, which isn't calculated. Correlations that make electrons heavier are left out."], "caution": "Some of these results are doubtful; see the notes after them.", "structure": {"cell": {"a": 3.392, "b": 11.183, "c": 17.434}, "sites": [["Sc", "4a", 0, 0, 0], ["Sc", "4c", 0, 0.175, 0.25], ["Sc", "8f", 0, 0.2711, 0.5765], ["Sc", "8f", 0, 0.4681, 0.1461], ["Pd", "4c", 0, 0.8647, 0.25], ["C", "8f", 0, 0.0952, 0.1341], ["C", "8f", 0, 0.3635, 0.0409]], "relaxed_in": "r²SCAN", "starting_structure": "a calculated one from the Alexandria database"}, "values": {"plasma_frequency_eV": 2.28, "rms_fermi_velocity_1e5_m_per_s": 4.67, "resistivity_times_mean_free_path_1e-16_ohm_m2": 47.5, "lowest_plasma_frequency_eV": 0.15, "highest_plasma_frequency_eV": 3.93, "resistivity_times_mean_free_path_along_best_axis_1e-16_ohm_m2": 16.0, "resistivity_times_mean_free_path_along_worst_axis_1e-16_ohm_m2": null}, "ground_state": {"method": "r²SCAN", "program": "dft", "energy_above_hull_meV_per_atom": 61, "magnetic_order": "none"}, "notes_on_the_results": {"notes": ["The plasma frequency is 3.93 eV along a, 0.34 along b and 0.15 along c, with a root mean square of 2.28. On their own k-mesh, these sums have 0.14 states per eV and atom at the Fermi level.", "The resistivity times λ is 16.0 × 10⁻¹⁶ Ω m² along a, 1700 along b and 11000 along c, with a harmonic mean of 47.5. A product of over 999 isn't given as a value, since it is only rough, and the k-mesh's noise can make it far too low.", "A plasma frequency under 0.2 eV may be mostly the k-mesh's noise.", "Its free electrons move almost only along one direction. Such a metal often opens a gap by a Peierls distortion, which needs a larger cell or less symmetry than the relaxation allows."]}, "run_times": {"this_property": ["r²SCAN single point with band energies, 7 runs (22 atoms, 160 k-points): from 11 s (bands at 54 k-points) to 1.7 min (bands at 840 k-points) on 16 vCPUs, summing to 6.3 min.", "BoltzTraP2, band interpolation and Boltzmann transport, 4 runs (22 atoms): from 3 s (9 bands, 309 irreducible k-points) to 5 s (8 bands, 840 irreducible k-points) on 4 vCPUs (AMD EPYC), summing to 16 s.", "Together these used 1.7 vCPU-hours."]}}